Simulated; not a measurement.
{"material": "amorphous SiO₂/largely crystalline HfO₂ with an oxide layer of 75% Th and 25% Al", "family": "dipole layers between amorphous silica and largely crystalline hafnia", "design": {"dopant": "Th", "codopant": "Al", "share": 25}, "added_cations_1e14_per_cm2": {"Al": 1.81, "Th": 5.44}, "method": "Learned potentials made this structure. NEP89 quenched the two films, and PET-MAD relaxed them, and then, with every mass set to 25 u, melted the middle of the stack at 5000 K, held it at 3200 K for 4.5 ps, cooled it to 1400 K in 9 ps and then to 100 K, and relaxed it. r²SCAN at 500 eV (PAW, Γ point, dipole correction) then relaxed it for up to 12 steps, towards 0.12 eV/Å. Atoms tagged 0 stayed where the potentials put them, and those tagged 2 moved as one body. The undoped stacks' and crystalline oxides' values were calculated beforehand in the DFT code, with the same PAW files. A threshold shift is the vacuum step of a blank, which is the same stack with a layer of HfO₂, less this stack's.", "check_against_measurements": "This method missed its check: for six elements, differences between mean shifts were 0.32 V off, where 0.25 was allowed and predicting no change gives 0.44. That supports a large change's direction, and not its size. The other quantities are unchecked. Measured with Al alone, in other stacks: +40 mV for each 10¹⁴/cm² (Suarez-Segovia et al., IEEE Electron Device Letters), and +0.12 V for 0.56 nm of its oxide (Zheng et al., IEEE Transactions on Electron Devices, 2022). No measured shift was compared for Th.", "limits": "There is no silicon channel, gate metal or fixed charge, and the layer was put at the interface by hand. The potentials have no explicit long-range electrostatics. PET-MAD's energies favour large dipoles more than r²SCAN's do, so it probably exaggerates differences between layers. The slab's free faces can set its gap. The melt's height is fixed by an assumed volume for each oxide, which the added thickness mostly repeats.", "note": "This is one small glass. Its step scatters from glass to glass by 0.6 to 1.2 V, depending on the layer, so only the mean of many is a prediction. A state's shares are as the DFT code divides it among the atoms, and another division would give other shares.", "zero_of_the_shifts": "The blank only adds HfO₂ to HfO₂, which should shift nothing, yet its vacuum step lies 0.26 ± 0.05 V from that of the stack with no layer, for an unknown cause. So the zero of these shifts is unsure by about that much, and those from the blank were mostly more negative than the measured ones. This layer's mean shift is negative from the blank and positive from the stack with no layer, so the calculation doesn't show which way it moves a threshold.", "threshold_shift_of_all_cells_V": {"mean": -0.252, "standard_error": 0.064, "cells": 127, "mean_from_the_stack_with_no_layer": 0.019}, "r2SCAN": {"vacuum_step_hafnia_less_silica_eV": -0.373, "slab_gap_eV": 4.02, "highest_filled_state_shares": {"Si": 0.0, "O": 0.95, "Hf": 0.04, "Th": 0.01, "Al": 0.0}, "lowest_empty_state_shares": {"Si": 0.01, "O": 0.38, "Hf": 0.61, "Th": 0.01, "Al": 0.0}, "threshold_shift_V": -1.411, "largest_force_left_eV_per_angstrom": 0.091, "dopants": {"Al": {"effective_coordination_number": 3.83, "oxygen_bond_angstrom": 1.748, "share_of_its_oxygens_on_Si": 0.75, "share_of_its_oxygens_on_Hf": 0.12}, "Th": {"effective_coordination_number": 5.87, "oxygen_bond_angstrom": 2.337, "share_of_its_oxygens_on_Si": 0.55, "share_of_its_oxygens_on_Hf": 0.48}}, "Si_O_Si_bridges": 37, "oxygens_on_one_Si": 21, "O_O_bonds": 0}, "structure_from_the_learned_potentials": {"cell_angstrom": [10.5, 10.5, 30.0], "elements": "Si Si Si O O Si O Si O O O O O Si O Si O Si O O O Si O O Si O O O O O Si Si Si O Si Si O Si O O O O Si O Si O O O O O Si Si O O O Si Si O O O Si O O Si O O O O O O O O O O Hf O Hf Hf Hf O O Hf O O O O O O Hf Hf O Hf Hf O O Hf Hf O O Hf Hf Hf O O O Hf O Hf O Hf Hf O O O O O Hf O O Hf O O O O O O O O O O Hf O O O O O Hf O O Hf O O O Hf O Th Th O O O O O O O Th O Th O Th O Al O O Th O O Al", "tags": "01111111100001010101110111110010001100111110011111000000000100001001011121112222112112211221212212122121211122121112112211112121121122212122222111111111111111111111111", "positions_angstrom": [[6.223, 4.49, 6.85], [7.239, 3.952, 9.76], [8.576, 2.416, 11.349], [3.334, 0.976, 13.329], [9.085, 6.667, 11.557], [2.426, 3.931, 13.085], [0.9, 4.92, 9.748], [9.996, 7.637, 12.515], [1.086, 3.548, 13.913], [4.187, 0.811, 6.2], [7.568, 8.087, 6.301], [6.368, 3.982, 8.378], [7.666, 4.291, 6.102], [6.717, 7.76, 16.653], [9.73, 7.758, 7.782], [6.907, 0.103, 14.945], [4.166, 2.169, 8.394], [6.267, 9.032, 12.39], [9.373, 4.705, 8.037], [9.974, 9.324, 15.932], [1.495, 9.207, 14.177], [4.436, 4.729, 15.19], [4.89, 8.663, 6.655], [4.162, 6.302, 14.92], [0.437, 10.14, 14.9], [7.126, 5.369, 10.476], [8.796, 2.891, 12.833], [6.514, 9.654, 10.891], [3.679, 10.112, 8.493], [10.27, 10.38, 7.51], [6.925, 9.455, 9.341], [9.988, 9.17, 8.524], [6.169, 7.696, 7.11], [6.127, 0.39, 8.675], [7.562, 6.173, 11.86], [2.873, 1.291, 11.824], [9.416, 6.224, 5.753], [9.2, 7.764, 6.248], [9.061, 3.457, 10.033], [2.598, 2.91, 11.816], [4.787, 9.029, 12.963], [1.454, 0.465, 11.572], [10.423, 0.159, 12.05], [8.571, 9.499, 9.201], [10.389, 3.931, 9.049], [3.733, 3.537, 14.211], [9.814, 9.171, 11.955], [7.033, 2.641, 10.734], [2.703, 5.444, 12.762], [6.705, 7.492, 12.166], [9.216, 4.729, 6.406], [3.746, 9.859, 6.873], [6.428, 7.874, 8.734], [5.076, 3.48, 6.245], [2.205, 9.547, 6.333], [0.645, 10.102, 6.177], [0.906, 2.618, 6.507], [0.977, 9.071, 9.144], [0.717, 1.18, 5.705], [7.352, 5.188, 13.074], [3.995, 2.358, 6.774], [5.842, 6.102, 6.812], [2.51, 2.918, 6.382], [4.596, 0.791, 9.156], [4.025, 0.942, 10.689], [0.59, 2.769, 8.127], [10.373, 3.712, 5.831], [9.412, 1.064, 11.119], [10.183, 8.895, 5.482], [5.957, 4.243, 15.298], [8.15, 0.932, 15.58], [7.138, 6.836, 15.438], [9.871, 4.59, 22.696], [7.726, 6.129, 20.653], [6.349, 4.632, 20.29], [0.171, 0.794, 18.472], [1.122, 0.455, 22.989], [6.371, 8.363, 24.086], [2.867, 3.117, 24.088], [6.371, 9.837, 22.697], [4.566, 0.651, 20.847], [9.431, 2.107, 20.305], [6.37, 1.865, 22.503], [1.268, 8.314, 20.702], [5.382, 7.529, 17.522], [4.619, 1.82, 24.461], [1.12, 1.825, 24.461], [2.836, 8.481, 18.549], [6.442, 1.327, 20.065], [9.87, 3.119, 24.088], [2.872, 9.84, 22.703], [10.005, 7.288, 20.236], [6.367, 3.115, 24.088], [8.019, 7.815, 17.612], [1.12, 7.073, 24.462], [9.874, 8.368, 24.09], [6.63, 8.012, 20.565], [2.871, 1.867, 22.503], [6.091, 4.624, 18.371], [4.62, 0.453, 22.988], [4.618, 5.702, 22.982], [1.348, 9.736, 19.315], [6.374, 7.113, 22.499], [0.614, 3.558, 17.173], [8.116, 1.82, 24.46], [3.315, 6.923, 16.925], [3.772, 4.666, 16.673], [3.013, 1.845, 20.435], [8.121, 7.07, 24.455], [1.12, 5.706, 22.986], [1.149, 4.734, 18.973], [1.116, 4.267, 24.515], [2.78, 3.158, 18.788], [8.198, 1.613, 18.72], [3.458, 1.829, 16.408], [4.619, 4.261, 24.509], [1.624, 1.902, 17.396], [0.579, 3.195, 20.092], [9.876, 1.869, 22.505], [2.871, 8.366, 24.088], [3.414, 7.575, 11.029], [2.818, 5.952, 18.75], [8.88, 4.742, 15.462], [8.164, 0.612, 20.967], [8.119, 4.263, 24.511], [7.791, 3.23, 20.581], [9.873, 9.84, 22.702], [8.503, 8.582, 20.483], [3.578, 8.757, 16.036], [6.37, 4.587, 22.696], [3.085, 7.194, 20.365], [1.334, 0.639, 20.862], [4.622, 7.068, 24.455], [2.869, 7.117, 22.501], [9.881, 7.119, 22.502], [6.509, 9.838, 19.192], [8.119, 5.702, 22.984], [1.131, 5.805, 20.804], [2.867, 4.589, 22.7], [8.12, 0.452, 22.988], [4.622, 9.51, 24.513], [8.119, 9.512, 24.514], [1.123, 9.515, 24.518], [4.684, 3.307, 17.977], [6.638, 9.392, 16.149], [8.634, 10.146, 17.834], [9.776, 2.78, 14.867], [4.72, 5.781, 20.886], [1.501, 6.672, 16.233], [2.797, 0.627, 18.718], [1.016, 7.345, 12.046], [0.853, 1.006, 15.751], [9.721, 7.327, 14.047], [5.578, 1.524, 18.122], [1.766, 7.085, 9.995], [4.665, 8.373, 20.462], [4.558, 9.958, 17.6], [10.23, 0.544, 13.644], [9.862, 6.906, 16.264], [7.162, 9.885, 13.498], [4.024, 1.708, 14.721], [5.548, 0.942, 15.032], [10.329, 8.634, 18.591], [3.061, 7.748, 13.361], [4.962, 3.023, 20.12], [10.119, 5.978, 18.619], [7.316, 5.219, 14.787]]}, "structure_after_r2SCAN": {"cell_angstrom": [10.5, 10.5, 30.0], "elements": "Si Si Si O O Si O Si O O O O O Si O Si O Si O O O Si O O Si O O O O O Si Si Si O Si Si O Si O O O O Si O Si O O O O O Si Si O O O Si Si O O O Si O O Si O O O O O O O O O O Hf O Hf Hf Hf O O Hf O O O O O O Hf Hf O Hf Hf O O Hf Hf O O Hf Hf Hf O O O Hf O Hf O Hf Hf O O O O O Hf O O Hf O O O O O O O O O O Hf O O O O O Hf O O Hf O O O Hf O Th Th O O O O O O O Th O Th O Th O Al O O Th O O Al", "tags": "01111111100001010101110111110010001100111110011111000000000100001001011121112222112112211221212212122121211122121112112211112121121122212122222111111111111111111111111", "positions_angstrom": [[6.223, 4.49, 6.85], [7.268, 3.95, 9.738], [8.598, 2.383, 11.323], [3.347, 0.953, 13.223], [9.187, 6.707, 11.291], [2.558, 3.897, 12.904], [0.933, 4.925, 9.685], [10.144, 7.602, 12.273], [1.267, 3.486, 13.782], [4.187, 0.811, 6.2], [7.568, 8.087, 6.301], [6.368, 3.982, 8.378], [7.666, 4.291, 6.102], [7.002, 7.667, 16.404], [9.73, 7.758, 7.782], [7.152, 0.048, 14.76], [4.166, 2.169, 8.394], [6.393, 8.995, 12.324], [9.373, 4.705, 8.037], [10.137, 9.214, 15.654], [1.663, 9.152, 13.929], [4.695, 4.668, 14.872], [4.89, 8.663, 6.655], [4.49, 6.239, 14.583], [0.619, 10.063, 14.677], [7.16, 5.406, 10.341], [8.833, 2.783, 12.822], [6.543, 9.671, 10.852], [3.679, 10.112, 8.493], [10.27, 10.38, 7.51], [6.929, 9.464, 9.317], [9.988, 9.17, 8.524], [6.169, 7.696, 7.11], [6.127, 0.39, 8.675], [7.7, 6.188, 11.69], [2.901, 1.268, 11.724], [9.416, 6.224, 5.753], [9.2, 7.764, 6.248], [9.083, 3.47, 10.038], [2.668, 2.882, 11.628], [4.932, 9.036, 12.915], [1.502, 0.474, 11.383], [10.492, 0.144, 11.891], [8.571, 9.499, 9.201], [10.389, 3.931, 9.049], [3.962, 3.5, 13.905], [9.909, 9.154, 11.808], [7.057, 2.645, 10.712], [2.795, 5.41, 12.553], [6.812, 7.461, 12.06], [9.216, 4.729, 6.406], [3.746, 9.859, 6.873], [6.428, 7.874, 8.734], [5.076, 3.48, 6.245], [2.205, 9.547, 6.333], [0.645, 10.102, 6.177], [0.906, 2.618, 6.507], [0.977, 9.071, 9.144], [0.717, 1.18, 5.705], [7.596, 5.14, 12.859], [3.995, 2.358, 6.774], [5.842, 6.102, 6.812], [2.51, 2.918, 6.382], [4.596, 0.791, 9.156], [4.111, 0.896, 10.684], [0.59, 2.769, 8.127], [10.373, 3.712, 5.831], [9.448, 1.057, 11.007], [10.183, 8.895, 5.482], [6.195, 4.114, 15.034], [8.381, 0.885, 15.394], [7.358, 6.77, 15.159], [10.29, 4.515, 22.289], [8.197, 6.055, 20.271], [6.788, 4.58, 19.872], [0.439, 0.742, 18.278], [1.542, 0.38, 22.582], [6.79, 8.288, 23.679], [3.286, 3.041, 23.681], [6.79, 9.762, 22.29], [4.967, 0.608, 20.443], [9.86, 2.008, 19.877], [6.79, 1.789, 22.096], [1.62, 8.233, 20.373], [5.677, 7.438, 17.284], [5.038, 1.745, 24.054], [1.54, 1.75, 24.054], [3.15, 8.394, 18.229], [6.848, 1.337, 19.695], [10.29, 3.043, 23.682], [3.292, 9.765, 22.296], [10.343, 7.187, 19.871], [6.787, 3.04, 23.681], [8.297, 7.672, 17.375], [1.54, 6.998, 24.055], [10.293, 8.292, 23.683], [6.995, 7.926, 20.136], [3.29, 1.792, 22.096], [6.506, 4.565, 17.961], [5.04, 0.378, 22.581], [5.038, 5.626, 22.575], [1.672, 9.635, 18.996], [6.793, 7.038, 22.092], [0.892, 3.47, 16.907], [8.536, 1.745, 24.053], [3.62, 6.861, 16.593], [4.042, 4.636, 16.357], [3.401, 1.781, 20.056], [8.541, 6.995, 24.048], [1.539, 5.631, 22.579], [1.548, 4.647, 18.663], [1.536, 4.192, 24.108], [3.169, 3.113, 18.447], [8.514, 1.594, 18.311], [3.734, 1.858, 16.118], [5.039, 4.186, 24.102], [1.943, 1.838, 17.115], [1.043, 3.091, 19.794], [10.296, 1.794, 22.098], [3.291, 8.29, 23.681], [3.563, 7.586, 10.842], [3.183, 5.879, 18.408], [9.09, 4.692, 15.298], [8.592, 0.549, 20.546], [8.538, 4.187, 24.104], [8.2, 3.165, 20.184], [10.292, 9.764, 22.295], [8.862, 8.53, 20.098], [3.919, 8.704, 15.766], [6.789, 4.512, 22.289], [3.478, 7.144, 19.988], [1.762, 0.545, 20.511], [5.042, 6.993, 24.048], [3.289, 7.042, 22.094], [10.301, 7.044, 22.095], [6.883, 9.782, 18.855], [8.539, 5.627, 22.577], [1.518, 5.73, 20.434], [3.287, 4.514, 22.293], [8.54, 0.376, 22.582], [5.042, 9.435, 24.106], [8.539, 9.436, 24.107], [1.542, 9.44, 24.111], [5.064, 3.267, 17.592], [6.934, 9.316, 15.942], [8.935, 10.029, 17.62], [9.968, 2.701, 14.781], [5.172, 5.765, 20.467], [1.838, 6.664, 15.808], [3.096, 0.547, 18.362], [1.158, 7.343, 11.779], [1.089, 0.866, 15.583], [9.926, 7.182, 13.787], [5.885, 1.458, 17.778], [1.936, 7.064, 9.775], [5.033, 8.358, 20.075], [4.881, 9.862, 17.377], [10.388, 0.516, 13.489], [10.16, 6.783, 15.994], [7.411, 9.804, 13.34], [4.27, 1.669, 14.459], [5.783, 0.875, 14.766], [10.688, 8.515, 18.229], [3.214, 7.677, 13.157], [5.38, 3.008, 19.743], [10.502, 5.872, 18.266], [7.551, 5.14, 14.569]]}, "run_times": ["melt and quench of 2 cells with the learned potential PET-MAD, 64 runs (167 atoms): 3,600 to 5,682 s each on 4 vCPUs (AMD EPYC).", "r²SCAN relaxation, 127 runs (167 atoms): 162 to 1,112 s each on 16 vCPUs (AMD EPYC, Intel Xeon).", "HSE06 single point, 4 runs (167 atoms): 688 to 862 s each on 16 vCPUs (AMD EPYC, Intel Xeon)."]}